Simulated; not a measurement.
{"formula": "TlBa2SbS5", "space_group": "Cmc2_1", "property": "Bader charges", "method": {"name": "r²SCAN+rVV10, with Bader's analysis of the density", "program": "our DFT code", "known_error": "In our tests on over 100 crystals, our DFT code's and VASP's mean charges of an element differed by 0.01 e in the median, and by about 0.3 e at most, in perchlorates, where our DFT code's match a calculation with all the electrons."}, "notes": ["Sites are numbered by element in the order of the structure's list, and are given only where an element's atoms differ by 0.05 e or more.", "A Bader charge is not an oxidation state: in a salt it's usually smaller, and in an alloy it also counts how the atoms share the space.", "Our own script averages the atoms' charges, and gives any maximum of the density on a bond between two like atoms of a non-metal or metalloid to those atoms.", "The values leave out spin–orbit coupling."], "caution": "The crystal's structure or ground state is in some doubt; see the notes after the results.", "values": {"mean_charges_e": {"Tl": 0.88, "Ba": 1.5, "Sb": 1.25, "S": -1.03}, "charges_of_unlike_sites_e": {"S1": -1.06, "S2": -1.15, "S3": -1.03, "S4": -1.1, "S5": -0.79}, "mean_basin_volumes_Å3": {"Tl": 22.7, "Ba": 26.0, "Sb": 21.0, "S": 29.4}}, "structure": {"cell": {"a": 4.177, "b": 18.268, "c": 12.716}, "sites": [["Tl", "4a", 0, 0.0558, 0], ["Ba", "4a", 0, 0.3679, 0.1443], ["Ba", "4a", 0, 0.3851, 0.761], ["Sb", "4a", 0, 0.2814, 0.4318], ["S", "4a", 0, 0.0046, 0.6758], ["S", "4a", 0, 0.1475, 0.4503], ["S", "4a", 0, 0.1898, 0.0849], ["S", "4a", 0, 0.2155, 0.7941], ["S", "4a", 0, 0.4577, 0.3869]], "relaxed_in": "r²SCAN+rVV10", "starting_structure": "a calculated one from the Alexandria database"}, "ground_state": {"method": "r²SCAN+rVV10", "program": "our DFT code", "energy_above_hull_meV_per_atom": 17, "magnetic_order": "none"}, "notes_on_the_results": {"notes": ["The remaining notes are on the crystal's structure and ground state.", "In r²SCAN+rVV10, a gap as narrow as this crystal's is often half the real one, or less."]}, "run_times": {"this_property": ["Our DFT code, r²SCAN+rVV10 single point with Bader charges (18 atoms, 80 k-points): 30 s on 16 vCPUs (Intel Xeon)."]}}